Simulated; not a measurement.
{"formula": "C12H9Br3N2Zn", "space_group": "P-1", "property": "effective masses", "method": {"name": "r²SCAN+rVV10 without spin–orbit coupling or phonons, as the bare bands' conductivity masses, averaged over each edge's carriers at 300 K", "program": "The DFT code and BoltzTraP2 26.3.1"}, "notes": ["A carrier's mass is the harmonic mean over directions.", "The distance to the next band is the least at one k-point, among the states within 0.1 eV of the edge.", "A density-of-states mass gives the effective density of states at 300 K, and can lie under the conductivity mass where a band isn't parabolic.", "Coordinates of k are in the reciprocal axes of the conventional cell.", "The remaining notes are on the crystal's structure and ground state.", "In a crystal of molecules, the gap in r²SCAN+rVV10 was typically 35 to 45% narrower than by G₀W₀ in our tests."], "structure": {"cell": {"a": 7.6, "b": 8.677, "c": 10.874, "alpha": 88.53, "beta": 72.29, "gamma": 87.12}, "sites": [["N", "2i", 0.0494, 0.0209, 0.2396], ["N", "2i", 0.2503, 0.9415, -0.0003], ["H", "2i", 0.0285, 0.4383, 0.3582], ["H", "2i", 0.1361, 0.0329, 0.5859], ["H", "2i", 0.1606, 0.7644, 0.4999], ["H", "2i", 0.2306, 0.3658, 0.1398], ["H", "2i", 0.2626, 0.6554, 0.926], ["H", "2i", 0.3565, 0.1622, 0.9751], ["H", "2i", 0.3998, -0.007, 0.4223], ["H", "2i", 0.4385, 0.1106, 0.7889], ["H", "2i", 0.4237, 0.5522, 0.71], ["Zn", "2i", 0.105, 0.8091, 0.155], ["C", "2i", 0.034, 0.3207, 0.3256], ["C", "2i", 0.0582, 0.9406, 0.6429], ["C", "2i", 0.0707, 0.7914, 0.5961], ["C", "2i", 0.1479, 0.2808, 0.2035], ["C", "2i", 0.152, 0.1296, 0.1633], ["C", "2i", 0.2644, 0.0799, 0.0357], ["C", "2i", 0.3388, 0.7322, 0.8501], ["C", "2i", 0.3446, 0.8889, 0.8749], ["C", "2i", 0.4376, 0.9877, 0.775], ["C", "2i", 0.4289, 0.6735, 0.7286], ["C", "2i", 0.4708, 0.0708, 0.3459], ["C", "2i", 0.4742, 0.2276, 0.3679], ["Br", "2i", 0.1274, 0.3452, 0.8637], ["Br", "2i", 0.319, 0.6671, 0.2358], ["Br", "2i", 0.3471, 0.3045, 0.5347]], "relaxed_in": "r²SCAN+rVV10", "starting_structure": "a measured one from the Crystallography Open Database"}, "values": {"electron_mass_mₑ": 5.2, "electron_masses_by_direction_mₑ": {"at 14° from the normal to the ac plane": 2.7, "at 16° from the normal to the bc plane": 7.6, "at 6° from c": 12}, "electron_density_of_states_mass_mₑ": 4.4, "effective_density_of_conduction_states_at_300_K_per_cm3": 2.4e+20, "conduction_bottom_at": "zone-boundary point k = (0.5, 0, 0.5)", "distance_to_the_next_conduction_band_eV": 0.06, "hole_mass_mₑ": 7.1, "hole_masses_by_direction_mₑ": {"at 3° from a": 3.1, "at 15° from the normal to the ab plane": 13, "at 14° from the normal to the ac plane": 48}, "hole_density_of_states_mass_mₑ": 5.8, "effective_density_of_valence_states_at_300_K_per_cm3": 3.5e+20, "valence_top_at": "zone-boundary point k = (0.5, 0.5, 0.5)", "distance_to_the_next_valence_band_eV": 0.14}, "ground_state": {"method": "r²SCAN+rVV10", "program": "dft", "energy_above_hull_meV_per_atom": 248, "magnetic_order": "none"}, "notes_on_the_results": {"on_the_method": {"known_error": "We have no test on crystals of molecules or on bands as narrow as its electrons' and holes', whose masses depend strongly on the functional, and whose real carriers often hop as small polarons."}}, "run_times": {"this_property": ["r²SCAN+rVV10 single point with band energies, 5 runs (54 atoms, 18 k-points): from 22 s (bands at 35 k-points) to 80 s (bands at 320 k-points) on 16 vCPUs (Intel Xeon), summing to 4.0 min.", "BoltzTraP2, band interpolation and Boltzmann transport (54 atoms, 7 bands, 334 irreducible k-points): 4 s on 4 vCPUs (Intel Xeon).", "Together these used 65 vCPU-minutes."]}}